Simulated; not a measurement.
{"formula": "Ba9Sc2Si6O24", "space_group": "R-3", "property": "spin–orbit splittings at the band edges", "method": {"name": "r²SCAN with spin–orbit coupling", "program": "dft", "known_error": "In our tests on 11 semiconductors with no atom heavier than tellurium, r²SCAN's split-off energies were typically 5% under the measured ones (in Carrier and Wei, arXiv:cond-mat/0403409), while its gaps are usually too narrow, and its spin splittings have had only one test against measurement (Sakano et al., arXiv:1205.3005)."}, "notes": ["The bands, and so the gap, were made self-consistent with spin–orbit coupling, with no atom moved.", "The crystal has an inversion, which with time reversal keeps every level twofold, so no band's spins are split.", "Coordinates of k are in the reciprocal axes of the conventional cell.", "The remaining notes are on the crystal's structure and ground state.", "The gap in r²SCAN is typically 20 to 30% too narrow, by our tests."], "values": {"r²SCAN_gap_without_the_coupling_eV": 4.99, "r²SCAN_gap_with_the_coupling_eV": 4.99, "valence_top_at": "near k = (0, 0.42, 1.21)", "conduction_bottom_at": "Γ", "valence_spin_splitting_meV": 0, "valence_spin_splitting_coefficient_α_eV_Å": 0, "conduction_spin_splitting_meV": 0, "conduction_spin_splitting_coefficient_α_eV_Å": 0}, "structure": {"cell": {"a": 9.882, "c": 21.979}, "sites": [["Ba", "3a", 0, 0, 0], ["Ba", "6c", 0, 0, 0.3364], ["Ba", "18f", 0.0043, 0.3103, 0.5579], ["Sc", "6c", 0, 0, 0.1646], ["Si", "18f", 0.0054, 0.359, 0.4095], ["O", "18f", 0.0046, 0.1986, 0.4263], ["O", "18f", 0.0094, 0.1774, 0.7812], ["O", "18f", 0.01, 0.8334, 0.8944], ["O", "18f", 0.0244, 0.41, 0.3394]], "relaxed_in": "r²SCAN", "starting_structure": "a calculated one from the Materials Project"}, "ground_state": {"method": "r²SCAN", "program": "dft", "energy_above_hull_meV_per_atom": 0, "magnetic_order": "none"}, "notes_on_the_results": {"notes": ["Without the coupling, neither edge is a threefold level that lies clear of the other bands, so no split-off energy is given."]}, "run_times": {"this_property": ["r²SCAN+SOC single point with band energies (41 atoms, 3×3×3 k-mesh, with a search for the band edges over many further k-points): 35 s on 16 vCPUs (AMD EPYC)."]}}